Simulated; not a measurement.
{"formula": "Na5CaBr7", "space_group": "Cmcm", "property": "refractive index and optical absorption", "method": {"name": "r²SCAN+rVV10 by independent particles, moved to HSE06's gap, without excitons, local fields, phonons or spin–orbit coupling", "program": "dft", "known_error": "In our tests on 54 crystals with direct gaps over 1.2 eV, it missed the refractive index measured below the gap by 3% on average, while Abbe numbers were about a quarter too high, and absorption near the edge was often only half the measured."}, "notes": ["The onsets rest on HSE06's gap, which is too narrow in such halides, and leave out excitons, which lower a real edge and so take back part of that error. In our tests on five, that gap lay from 1.5 eV under the measured edge of absorption to 0.3 above it.", "The remaining notes are on the crystal's structure and ground state.", "The gap of a halide in r²SCAN+rVV10 is typically 25 to 35% too narrow, by our tests."], "caution": "Some of these results are doubtful; see the notes after them.", "structure": {"cell": {"a": 4.071, "b": 13.739, "c": 24.645}, "sites": [["Na", "4a", 0, 0, 0], ["Na", "8f", 0, 0.2776, 0.0709], ["Na", "8f", 0, 0.4573, 0.645], ["Ca", "4c", 0, 0.7917, 0.25], ["Br", "4c", 0, 0.4426, 0.25], ["Br", "8f", 0, 0.0909, 0.6105], ["Br", "8f", 0, 0.1913, 0.1787], ["Br", "8f", 0, 0.3635, 0.5375]], "relaxed_in": "r²SCAN+rVV10", "starting_structure": "a calculated one from the Alexandria database"}, "values": {"refractive_index_at_long_wavelengths": 1.73, "electronic_permittivity": 3.0, "refractive_index_at_589_nm": 1.76, "refractive_index_at_589_nm_by_polarisation": {"along a": 1.77, "along b": 1.76, "along c": 1.76}, "birefringence_at_long_wavelengths": 0.013, "birefringence_at_589_nm": 0.014, "abbe_number": 35, "onset_of_direct_absorption_at_1_per_μm_eV": 5.42, "onset_above_band_gap_eV": 0.09, "onset_of_direct_absorption_at_10_per_μm_eV": 6.21, "direct_absorption_at_589_nm_per_μm": 0, "efficiency_of_an_ideal_solar_cell_0.5_μm_thick_by_direct_absorption_percent": 0.0}, "ground_state": {"method": "r²SCAN+rVV10", "program": "dft", "energy_above_hull_meV_per_atom": 16, "magnetic_order": "none"}, "notes_on_the_results": {"notes": ["Every transition is moved up by 0.55 eV, which makes the least direct gap 5.34 eV, as in HSE06. That is also its band gap.", "The transition across r²SCAN+rVV10's least direct gap, at Γ, is allowed: its Kane energy 2|p|²/m is 1.99 eV, as a mean over polarisations (0.00 along a, 0.00 along b and 6.0 along c). Another strong transition lies only 0.13 eV higher, and isn't counted.", "Some polarisation reaches 1 per μm at 5.35 eV, and at 5.49 eV all of them do, a spread of 0.14 eV. By axis, it is first reached at 5.44 eV along a, 5.49 eV along b and 5.35 eV along c.", "Up to 12 eV, the mean ε₂, smoothed by 0.1 eV, has peaks of 4.9 at 9.0 eV and 4.2 at 11.0 eV.", "Spin–orbit coupling, which is left out, narrows the least direct gap by 0.14 eV, and may move the onsets by as much."]}, "run_times": {"this_property": ["HSE06 single point with band energies (26 atoms, 12 k-points, bands at 3 k-points): 33 s on 32 vCPUs (Intel Xeon).", "r²SCAN+rVV10 single point with independent-particle optics (26 atoms, 40 k-points, 20-point k-mesh for the optics, 238 bands, k·p interpolation between the k-points): 72 s on 16 vCPUs (Intel Xeon).", "r²SCAN+rVV10 single point with independent-particle optics (26 atoms, 40 k-points, 1 k-point for the optics, 79 empty bands): 31 s on 16 vCPUs (Intel Xeon).", "Together these used 45 vCPU-minutes."]}}